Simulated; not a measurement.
{"formula": "SbSiTe3", "space_group": "R-3", "property": "point defect", "of": {"defect": "O on Te's site"}, "method": {"name": "HSE06 supercell at one k-point, with the atoms held where r²SCAN+rVV10 left them after a search in PBEsol, and corrected for its size", "program": "VASP 6.6.1, with our DFT code for the band gap and the permittivities, and pydefect 0.10.1 for the correction", "known_error": "This sort of defect wasn't checked systematically, but donors' levels deeper than 0.1 eV were 0.3 eV from measured ones on average, and anion vacancies' 0.5 eV."}, "notes": ["Charges from +2 to −2 were calculated, in a supercell of 50 atoms whose images lie 11.0 Å apart. There, at one mean-value k-point, away from Γ, VASP relaxed 13 defect structures with PBEsol, and then, with r²SCAN+rVV10, the best at each charge that the defect held. A relaxation stops, often at its first step in the second functional, once it is predicted to gain under 4 meV more in the first or 8 meV in the second, and that gain is counted. One that runs out of steps may have up to 50 meV left. The size correction (after Kumagai and Oba) uses a static permittivity of 11 to 45 by axis.", "An electron that might trap itself beside it wasn't sought. Only the nearest neighbours are listed, so longer bonds may be left out.", "The remaining notes are on the crystal's structure and ground state.", "Without spin–orbit coupling, a narrow gap in r²SCAN+rVV10 of a compound of Sb, Te, Hg or Tl can be too wide as well as too narrow.", "With spin–orbit coupling a gap in r²SCAN+rVV10 is usually too narrow, so it needn't be nearer the real one than the gap without."], "caution": "Some of these results are doubtful; see the notes after them.", "values": {"host_band_gap_eV": 0.92}, "structure": {"cell": {"a": 7.204, "c": 21.642}, "sites": [["Sb", "6c", 0, 0, 0.1666], ["Si", "6c", 0, 0, 0.4468], ["Te", "18f", -0.0001, 0.3321, 0.5904]], "relaxed_in": "r²SCAN+rVV10", "starting_structure": "a calculated one from the Open Quantum Materials Database"}, "ground_state": {"method": "r²SCAN+rVV10", "program": "our DFT code", "energy_above_hull_meV_per_atom": 0, "magnetic_order": "none"}, "notes_on_the_results": {"notes": ["VASP then ran HSE06 on three of the defect's structures and on the perfect cell, with the atoms held. Those are the states that were stable in r²SCAN or might become so, and the hybrid hasn't tested any other charge. The valence-band top is the perfect cell's highest level, moved by r²SCAN's step from its k-point to the true top, and the gap of 0.9 eV is HSE06's by our DFT code. These values leave out spin–orbit coupling, which narrows the ground state's gap by 0.22 eV.", "A carrier is widely spread in the hybrid. In so small a cell its exchange with itself and the size correction then make its level too deep, so that isn't settled.", "As the Fermi level rises through the gap, the defect's charge seems to go from 0 to −1. (0/−1) isn't settled, and came out 0.61 eV above the valence-band top and 0.31 eV below the conduction-band bottom. No positive state was found to be stable in the gap.", "Counting from the valence-band top, the study from r²SCAN+rVV10's energies, in the same gap, has (0/−1) at 0.68 eV.", "At a charge of 0, it has 1 Si at 1.64 Å, where Te had 1 Si at 2.52 Å, and lies 1.1 Å off the site. At a charge of −1, with one unpaired electron and 70% of the atoms' spin on two Te and two Sb, it has 1 Si at 1.62 Å, where Te had 1 Si at 2.52 Å, and lies 1.0 Å off the site, and one Sb atom has moved 1.0 Å towards the defect's site.", "At a charge of −1 a carrier has a wide orbital, which in so small a cell gains up to 0.08 eV too much by exchange with itself, so it may be bound that much less."]}, "run_times": {"this_property": ["Our DFT code, r²SCAN single point, 2 runs (10 atoms): 11 s (32 k-points) and 14 s (5×5×5 k-mesh) on 4 vCPUs (Intel Xeon).", "Our DFT code, r²SCAN single point with band energies, 5 runs (10 atoms): from 12 s (4×4×4 k-mesh, bands at 4 k-points) to 41 s (81 k-points, bands at 90 k-points) on 4 vCPUs (Intel Xeon), summing to 1.7 min.", "Our DFT code, HSE06 single point with band energies (10 atoms, 4×4×4 k-mesh, bands at 2 k-points): 79 s on 16 vCPUs (AMD EPYC).", "Our DFT code, r²SCAN DFPT Γ-point phonons, permittivity and Born charges with their ground state (10 atoms, 5×5×5 k-mesh, further k-points of its own for the field's response): 8.8 min on 4 vCPUs (Intel Xeon 6975P-C).", "pydefect, finite-size charge corrections, 16 runs: 2 to 3 s each on 4 vCPUs (AMD EPYC), summing to 38 s.", "Its runs, timed or not, include those on the perfect crystal, and the semilocal search for the defect's structures."]}}